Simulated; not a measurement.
{"formula": "Zr5Rh", "space_group": "P4/mmm", "property": "Bader charges", "method": {"name": "r²SCAN, with Bader's analysis of an all-electron density by linearised augmented plane waves (LAPW), on the structure that was relaxed by PAW", "program": "The DFT code, after a first analysis in the DFT code", "known_error": "LAPW is used since a first analysis by PAW showed a very flat density between the atoms. There a small change of the density can create, remove or multiply the electrons outside the atoms, and the DFT code warns that even a small error or strain can change an atom's charge by over 1 e. We give no figure for LAPW's own error, and these values are for one functional, one volume and one k-mesh, and for its default basis. A larger basis can still change or remove a faint maximum."}, "notes": ["Sites are numbered by element in the order of the structure's list, and are given only where an element's atoms differ by 0.05 e or more.", "A Bader charge is not an oxidation state: in a salt it's usually smaller, and in an alloy it also counts how the atoms share the space.", "Our own script averages the atoms' charges, and gives any maximum of the density on a bond between two like atoms of a non-metal or metalloid to those atoms.", "Electrons between the atoms, as in an electride, count as an atom's unless the density has a maximum there."], "values": {"mean_charges_e": {"Zr": 0.38, "Rh": -1.73}, "charges_of_unlike_sites_e": {"Zr1": -0.04, "Zr2": 0.85, "Zr3": 0.11}, "mean_basin_volumes_Å3": {"Zr": 20.8, "Rh": 23.1}, "electrons_outside_the_atoms_per_formula_unit": 0.16}, "structure": {"cell": {"a": 3.293, "c": 11.802}, "sites": [["Zr", "1a", 0, 0, 0], ["Zr", "2g", 0, 0, 0.3625], ["Zr", "2h", 0.5, 0.5, 0.1854], ["Rh", "1d", 0.5, 0.5, 0.5]], "relaxed_in": "r²SCAN", "starting_structure": "a calculated one from the Alexandria database"}, "ground_state": {"method": "r²SCAN", "program": "dft", "energy_above_hull_meV_per_atom": 31, "magnetic_order": "none"}, "notes_on_the_results": {"notes": ["The density has maxima away from the nuclei, whose 0.16 electrons per formula unit belong to no atom.", "Those maxima are faint: on the way to a nearby nucleus the density falls by at most 0.041%. The charges of a formula unit's atoms add up to the electrons outside the atoms, and so depend on them too.", "A run by PAW on the same build, with a cutoff of 700 eV, has 0.16 electrons per formula unit outside the atoms, and the same charges within 0.01 e."]}, "run_times": {"this_property": ["r²SCAN single point with Bader charges (6 atoms, 726 k-points): 27 s on 4 vCPUs (AMD EPYC).", "r²SCAN all-electron LAPW single point with Bader charges (6 atoms, 726 k-points): 94 s on 4 vCPUs (Intel Xeon).", "r²SCAN single point with Bader charges (6 atoms, 726 k-points, 700 eV cutoff): 18 s on 4 vCPUs (Intel Xeon).", "Together these used 9.3 vCPU-minutes."]}}